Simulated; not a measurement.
{"formula": "Sr2MnIr4Ge3", "space_group": "P-4m2", "property": "magnetic ground state among collinear orders", "method": {"name": "r²SCAN", "program": "dft", "known_error": "On metals of V to Ni other than oxides and halides in our tests, it told rightly whether a magnet has a net moment or is an antiferromagnet in 82 of 96, made strong magnets' net moments 14% too large on average, and gave moments to 13 of 22 that have no magnetic order. Its competing phases and elements may have used any of our builds. Put on one zero, their energies agreed within 0.13 meV per atom in nine of ten, but about one magnetic run in fifty ended in another state."}, "notes": ["The moments are spins alone, and a site's is that within a sphere whose radius is about 0.4 of its atom's shortest bond.", "The values with spin–orbit coupling rest on a further run, with no atom moved and the spins started along c. All the others leave it out.", "Plain r²SCAN's moments in the antiferromagnetic metals that we tested were about right where the measured ones are large, but 1 to 2 μB too high where those are about 2 μB or less. Plain r²SCAN also gives moments, small or large, to many metals that have no magnetic order."], "caution": "Some of these results are doubtful; see the notes after them.", "structure": {"cell": {"a": 4.245, "c": 10.391}, "sites": [["Sr", "2g", 0, 0.5, 0.2504], ["Mn", "1a", 0, 0, 0], ["Ir", "1c", 0.5, 0.5, 0.5], ["Ir", "1d", 0, 0, 0.5], ["Ir", "2g", 0, 0.5, 0.8693], ["Ge", "1b", 0.5, 0.5, 0], ["Ge", "2g", 0, 0.5, 0.6255]], "relaxed_in": "r²SCAN", "starting_structure": "a calculated one from the Alexandria database"}, "values": {"magnetic_order": "antiferromagnetic", "kind_of_order_is_decided_in_this_method": true, "net_moment_μB_per_formula_unit": 0.0, "site_moments_μB": {"Mn": [3.71, -3.71]}, "with_spin_orbit": {"sizes_of_spin_moments_μB": {"Mn": 3.68}}, "without_it_on_the_same_k_points": {"sizes_of_spin_moments_μB": {"Mn": 3.7}}, "list_of_orders": [{"order": "the ground state's order (spins opposed in all of the Mn–Mn pairs at 4.22 Å and none at 10.55 Å)", "energy_meV_per_magnetic_atom": -176}, {"order": "spins opposed in all of the Mn–Mn pairs at 4.22 Å and half at 10.55 Å", "energy_meV_per_magnetic_atom": -159}, {"order": "spins opposed in all of the Mn–Mn pairs at 4.22 Å and all at 10.55 Å", "energy_meV_per_magnetic_atom": -147}, {"order": "spins opposed in half of the Mn–Mn pairs at 4.22 Å and none at 10.55 Å", "energy_meV_per_magnetic_atom": -95}, {"order": "parallel spins", "energy_meV_per_magnetic_atom": 0}]}, "ground_state": {"method": "r²SCAN", "program": "dft", "energy_above_hull_meV_per_atom": 22}, "notes_on_the_results": {"notes": ["By their coarse meshes of k-points, the list's energies can be several meV off.", "Spins are opposed in all of the Mn–Mn pairs at 4.24 Å and in none at 6.00 Å. The spins form alternating (110) layers, 3.0 Å apart.", "This is the lowest state found from seven collinear starts. The list's distances and energies, per Mn, are from rougher runs with fewer k-points, on the structure relaxed from parallel spins. With the two compared states relaxed and with the full k-points, this state lies 214 meV per Mn below parallel spins. The list leaves out further states, from −78 up."]}}